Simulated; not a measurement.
{"formula": "NaUICl4", "space_group": "C2/m", "property": "band gap", "method": {"name": "HSE06, without phonons or spin–orbit coupling", "program": "dft", "known_error": "We have no test on such magnets, and in our tests on four magnetic dioxides of actinides HSE06 missed the measured gap by 0.3 eV on average."}, "notes": ["Spin–orbit coupling, which is left out, splits a partly filled f shell, and may change this gap markedly.", "Coordinates of k are in the reciprocal axes of the conventional cell.", "The remaining notes are on the crystal's structure and ground state.", "The ground state's moments on uranium are the spins alone, without the orbital moments that spin–orbit coupling brings. The real moments on uranium, and their order, may be quite different, or they may vanish.", "r²SCAN+U can choose the wrong magnetic order, or give one to a crystal that really has none."], "caution": "The crystal's structure or ground state is in some doubt; see the notes after the results.", "structure": {"cell": {"a": 12.271, "b": 8.935, "c": 10.554, "beta": 112.84}, "sites": [["Na", "4i", 0.113, 0, 0.3914], ["U", "4i", 0.3626, 0, 0.779], ["I", "4i", 0.3593, 0, 0.0722], ["Cl", "4i", 0.128, 0, 0.6639], ["Cl", "4i", 0.3606, 0, 0.5343], ["Cl", "8j", 0.1272, 0.2117, 0.2111]], "relaxed_in": "r²SCAN+U (U = 1 eV on uranium)", "starting_structure": "a calculated one from the Alexandria database"}, "values": {"band_gap_eV": 3.0, "gap_type": "direct", "valence_top_at": "zone-boundary point k = (1, 0, 0)", "conduction_bottom_at": "zone-boundary point k = (1, 0, 0)", "least_direct_gap_eV": 3.0, "band_gap_with_spin_orbit_eV": null, "sizes_of_the_largest_moments_within_atomic_spheres_μB": {"U": 1.86}}, "ground_state": {"method": "r²SCAN+U", "program": "dft", "energy_above_hull_meV_per_atom": 41, "band_gap_eV": 1.7, "band_gap_with_spin_orbit_eV": 1.55, "magnetic_order": "ferromagnetic", "kind_of_order_is_decided_in_this_method": false}, "notes_on_the_results": {"notes": ["Both edges belong to the majority spin.", "The valence bands are as high at a point near k = (0, 0.63, 0), to within 0.01 eV.", "HSE06 with spin–orbit coupling isn't set up here for magnets. The change that the coupling makes in r²SCAN+U would leave a gap of 2.85 eV, but what it does to this partly filled shell there needn't hold in HSE06.", "The remaining notes are on the crystal's structure and ground state.", "The magnetic order is undecided, since the lowest states are too close to rank with confidence."]}, "run_times": {"this_property": ["HSE06 single point with band energies (14 atoms, 16 k-points, bands at 5 k-points, spin-polarised): 33 min on 16 vCPUs (Intel Xeon).", "HSE06 single point with band energies (14 atoms, 16 k-points, bands at 5 k-points, spin-polarised): 6.7 min on 32 vCPUs (Intel Xeon).", "PBEsol+U single point, 2 runs (14 atoms, 9 k-points, spin-polarised): 23 to 40 s each on 4 vCPUs (Intel Xeon).", "PBEsol+U search for the lowest filling of the orbitals (14 atoms, 9 k-points, spin-polarised, light settings): 3.6 min on 4 vCPUs (Intel Xeon).", "Together these used 13 vCPU-hours."]}}